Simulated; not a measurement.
{"formula": "YbFe2O4", "space_group": "C2/m", "property": "Bader charges", "method": {"name": "r²SCAN+U (U = 2.5 eV on Fe), with Bader's analysis of the density", "program": "our DFT code", "known_error": "In our tests on over 100 crystals, our DFT code's and VASP's mean charges of an element differed by 0.01 e in the median, and by about 0.3 e at most, in perchlorates, where our DFT code's match a calculation with all the electrons."}, "notes": ["Sites are numbered by element in the order of the structure's list, and are given only where an element's atoms differ by 0.05 e or more.", "A Bader charge is not an oxidation state: in a salt it's usually smaller, and in an alloy it also counts how the atoms share the space.", "Our own script averages the atoms' charges, and gives any maximum of the density on a bond between two like atoms of a non-metal or metalloid to those atoms.", "Electrons between the atoms, as in an electride, count as an atom's unless the density has a maximum there.", "The values leave out spin–orbit coupling.", "The remaining notes are on the crystal's structure and ground state.", "A real form can lie above another if it is made at high pressure or temperature. DFT can also misrank two forms, as r²SCAN puts rutile above anatase, and hcp Co above bcc.", "r²SCAN binds trivalent Yb too weakly, by about 0.6 eV for each Yb atom beyond its usual error, and divalent YbCl₂ by 0.4, in our tests against measurement. It also puts Yb's filled 4f levels too high, which narrows the gap of a compound of divalent Yb or closes it.", "r²SCAN+U can choose the wrong magnetic order, or give one to a crystal that really has none.", "With a U, an order of the d orbitals can distort a crystal far more than it really does."], "caution": "The crystal's structure or ground state is in some doubt; see the notes after the results.", "structure": {"cell": {"a": 5.996, "b": 3.456, "c": 8.594, "beta": 103.11}, "sites": [["Yb", "2a", 0, 0, 0], ["Fe", "4i", 0.2155, 0, 0.6432], ["O", "4i", 0.1293, 0, 0.3876], ["O", "4i", 0.2924, 0, 0.8727]], "relaxed_in": "r²SCAN+U (U = 2.5 eV on Fe)", "starting_structure": "a measured one from the Crystallography Open Database"}, "values": {"mean_charges_e": {"Yb": 2.06, "Fe": 1.7, "O": -1.37}, "charges_of_unlike_sites_e": {"O1": -1.34, "O2": -1.39}, "mean_basin_volumes_Å3": {"Yb": 12.5, "Fe": 9.6, "O": 13.8}}, "ground_state": {"method": "r²SCAN+U", "program": "our DFT code", "energy_above_hull_meV_per_atom": 29, "magnetic_order": "ferrimagnetic", "kind_of_order_is_decided_in_this_method": false}, "notes_on_the_results": {"notes": ["The remaining notes are on the crystal's structure and ground state.", "The crystal's structure is within 0.1 Å of space group R-3m.", "The crystal's relaxation began in space group R-3m with 7 atoms in the primitive cell, and didn't keep that symmetry.", "One compound that might be among its lowest competing phases, Yb₄Fe₉O₁₇ (structure by analogy, space group C2, with 30 atoms in its primitive cell), went uncalculated, so the energy above the hull may be too low.", "Another structure of this formula, one from the Materials Project in space group P2/m, lies 10 meV per atom below the crystal.", "The lowest calculated mixture of competing phases rests on the fitted energy of Fe, with which that metal's compounds are usually off by 0.1 eV for each of its atoms, and seldom by over 0.3. Alloys and other metal-rich compounds of Fe are left out in r²SCAN+U, and one of them might lower the mixture.", "The magnetic order is undecided, since the lowest states are too close to rank with confidence.", "The crystal comes out as a metal with its U, which suits insulators: a U favours moments, and an order of charges or orbitals that would open a gap can be missed."]}, "run_times": {"this_property": ["Our DFT code, r²SCAN+U single point with Bader charges, with its SCF unconverged (14 atoms, 576 k-points, spin-polarised): 9.9 min on 16 vCPUs (AMD EPYC).", "Our DFT code, r²SCAN+U single point with Bader charges (14 atoms, 576 k-points, spin-polarised): 16 min on 32 vCPUs (Intel Xeon).", "Together these used 11 vCPU-hours."]}}